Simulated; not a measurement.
{"formula": "BaMg9Ag2", "space_group": "I4_1/amd", "property": "orbital make-up of the electronic states", "method": {"name": "r²SCAN, with Löwdin's projections of the states", "program": "our DFT code", "known_error": "In our tests on 61 crystals, our DFT code and VASP agreed within 0.05 eV on a centre and 1 point on a share nine times in ten, but another choice of orbitals often changes a share by 10 to 60% of itself, and typically moves a centre by 0.1 eV, or by 0.3 for an early metal's d and 0.7 for a metal's p."}, "notes": ["Our DFT code projects the states on free atoms' orbitals, made orthogonal by Löwdin's method, and our own script averages over energy, so counts and shares are approximate.", "A shell's centre is the mean energy of the middle 80% of its filled states, over all its element's atoms, and its marks are the means around their 10% and 90% points. Its count includes its share of the bonds, so a formally empty shell has one too.", "Energies are from the Fermi level, and states are counted down to −12 eV, or −17 for Ba 5p. A shell may have gaps between its marks, so its centre is a mean and needn't be a level. Weight in a distant band can pull a mark far out, and the centre too.", "Densities of states are of both spins, and are converged to about 5%, except beside narrow peaks and in dips. Those at the Fermi level are averaged over about 0.1 eV, so beside a steep edge they take in its tail.", "The empty d shell of Ba is projected on for the shares, and not for the counts.", "The d shell of Ba is wide enough to take in part of the neighbours' states, so its weight at the Fermi level can be too high.", "These states are calculated without spin–orbit coupling, which would split Ba 5p."], "caution": "Some of these results are doubtful; see the notes after them.", "structure": {"origin_choice": 2, "cell": {"a": 12.117, "c": 7.842}, "sites": [["Ba", "4a", 0, 0.75, 0.125], ["Mg", "4b", 0, 0.25, 0.375], ["Mg", "32i", 0.124, 0.0488, 0.1935], ["Ag", "8d", 0, 0, 0.5]], "relaxed_in": "r²SCAN", "starting_structure": "a calculated one from the Alexandria database"}, "values": {"filled_shells": {"Ba 5p": {"electrons_per_atom": 6.0, "centre_eV": -13.9, "lower_mark_eV": -13.9, "upper_mark_eV": -13.9}, "Ag 4d": {"electrons_per_atom": 9.9, "centre_eV": -5.15, "lower_mark_eV": -5.4, "upper_mark_eV": -4.8}}, "states_at_the_fermi_level_per_eV_per_atom": 0.48, "mean_states_per_eV_per_atom_in_ranges_from_the_fermi_level": {"−1.5 to 0 eV": 0.44, "−0.3 to 0 eV": 0.61, "0 to 0.3 eV": 0.37, "0 to 1.5 eV": 0.34}, "shares_at_the_fermi_level_percent": {"Ba 5d": 23, "Ag 4d": 1, "the rest": 77}, "states_at_the_fermi_level_per_eV_per_atom_of_its_element": {"Ba 5d": 1.3, "Ag 4d": 0.026}}, "ground_state": {"method": "r²SCAN", "program": "our DFT code", "energy_above_hull_meV_per_atom": 0, "magnetic_order": "none"}, "notes_on_the_results": {"notes": ["Within 1.5 eV of the Fermi level the density of states, per eV and atom and averaged over about 0.1 eV, is highest (0.63) at −0.20 eV. It stays above half of that from −1.33 to +0.42 eV. Within 1.5 eV of the Fermi level it is lowest (0.28) at +0.60 eV.", "The rest of the states lies in shells that aren't named, such as most elements' outer s, or in no orbital, as between the atoms. At the Fermi level it is so large that the named shells are a poor description. Most metals' empty p shells aren't projected on, so their neighbours' counts and shares take in part of that weight."]}, "run_times": {"this_property": ["Our DFT code, r²SCAN single point with density of states, 2 runs (24 atoms, 6×6×6 k-mesh, 10×10×10 k-mesh for the density of states): 58 to 59 s each on 16 vCPUs (AMD EPYC).", "Of these, the runs added for the analysis of the shells (methods run: r²SCAN) used 16 vCPU-minutes.", "Of these, the runs added for the analysis of the Fermi level (methods run: r²SCAN) used 15 vCPU-minutes.", "A calculation may also rest on runs that weren't added for it."]}}